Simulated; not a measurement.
{"formula": "LiPdIn2", "space_group": "Fm-3m", "property": "relaxed structure and formation energy", "method": {"name": "r²SCAN", "program": "dft", "known_error": "On alloys and other crystals with few anions or none in our tests, it missed measured formation enthalpies by 0.05 eV per atom and volumes by 1.5% on average. Its competing phases and elements may have used one too. Put on one zero, their energies agreed within 0.13 meV per atom in nine of ten, but about one magnetic run in fifty ended in another state."}, "notes": ["A learned potential took the relaxation's first steps, and DFT finished it. No distortion of lower symmetry was looked for, except any that an order of spins or orbitals brings, so the crystal may be unstable against one.", "The hull is built from a list of measured and predicted phases of these elements, in the same method. Most of those were relaxed by a learned potential and then loosely by DFT, which in a few left the potential's cell as it was.", "In our tests the cohesive energies of 22 transition metals missed by 0.4 eV per atom on average, and a compound carries its elements' errors in proportion.", "The states at the Fermi level are averaged over about 0.1 eV.", "Our list of phases has no other structure of this formula, so none was compared."], "structure": {"cell": {"a": 6.553}, "sites": [["Li", "4a", 0, 0, 0], ["Pd", "4b", 0.5, 0.5, 0.5], ["In", "8c", 0.25, 0.25, 0.25]], "relaxed_in": "r²SCAN", "before_relaxation": {"source": "a calculated one from the Materials Project", "space_group": "Fm-3m", "cell": {"a": 6.559}, "sites": [["Li", "4a", 0, 0, 0], ["Pd", "4b", 0.5, 0.5, 0.5], ["In", "8c", 0.25, 0.25, 0.25]]}}, "values": {"formation_energy_eV_per_atom": -0.515, "energy_above_hull_meV_per_atom": 7, "cohesive_energy_eV_per_atom": 3.13, "band_gap_eV": 0.0, "states_at_fermi_level_per_eV_per_atom": 0.25, "unenhanced_sommerfeld_coefficient_mJ_per_K2_per_mol_of_atoms": 0.58, "density_g_per_cm3": 8.1, "volume_Å3_per_atom": 17.58, "magnetic_order": "none", "dimensions_of_bonding": 3, "is_polar": false, "nearest_neighbours_Å": {"Li–In": 2.84, "Pd–In": 2.84}, "neighbours": {"Li": "8 In at 2.84 Å and 6 Pd at 3.28 Å", "Pd": "8 In at 2.84 Å and 6 Li at 3.28 Å", "In": "4 Li at 2.84 Å, 4 Pd at 2.84 Å and 6 In at 3.28 Å"}, "lowest_mixture_of_other_formulas": [{"formula": "Li3Pd2In4", "space_group": "P-3m1", "share_of_atoms": 0.562, "formation_energy_eV_per_atom": -0.523, "structure_is_from": "Alexandria"}, {"formula": "LiPd2In4", "space_group": "R-3m", "share_of_atoms": 0.438, "formation_energy_eV_per_atom": -0.522, "structure_is_by_analogy": true}], "energy_above_that_mixture_meV_per_atom": 7}, "notes_on_the_results": {"notes": ["The formation energy is relative to bcc Li, fcc Pd (ferromagnetic in r²SCAN, unlike the real metal; the moments lower it by about 10 meV per atom) and tetragonal In.", "The relaxed crystal is itself among the listed phases, one from the Materials Project, and the Materials Project or the COD lists a sample in its space group.", "No moments survive from a start with parallel spins."]}, "run_times": {"relaxation_and_ground_state": ["The learned potential PET-MAD, first guess at the structure, which DFT may not use (4 atoms): 8 s on 4 vCPUs (AMD EPYC).", "r²SCAN single point, 3 runs (4 atoms): from 4 s (432 k-points, light settings) to 6 s (432 k-points, spin-polarised, light settings) on 4 vCPUs (AMD EPYC), summing to 15 s.", "r²SCAN relaxation, 2 runs (4 atoms, 4 steps): 6 s (8×8×8 k-mesh) and 12 s (14×14×14 k-mesh) on 4 vCPUs (AMD EPYC).", "r²SCAN single point with band energies (4 atoms, 9×9×9 k-mesh, bands at 108 k-points): 8 s on 4 vCPUs (AMD EPYC).", "Together these used 3.3 vCPU-minutes."]}}